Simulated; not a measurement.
{"formula": "V6Mo5Fe", "space_group": "Immm", "property": "magnetic ground state among collinear orders", "method": {"name": "r²SCAN", "program": "dft", "known_error": "On metals of V to Ni other than oxides and halides in our tests, it told rightly whether a magnet has a net moment or is an antiferromagnet in 82 of 96, made strong magnets' net moments 14% too large on average, and gave moments to 13 of 22 that have no magnetic order. Its competing phases and elements may have used any of our builds. Put on one zero, their energies agreed within 0.13 meV per atom in nine of ten, but about one magnetic run in fifty ended in another state."}, "notes": ["The moments are spins alone, and a site's is that within a sphere whose radius is about 0.4 of its atom's shortest bond.", "A label such as V1 counts that element's sites, in the structure's order.", "The polarisation is averaged over about 0.1 eV.", "Moments that are too large can reverse the polarisation's sign, as they do in iron.", "r²SCAN puts the magnetic metals Cr, Fe and Co too low in energy beside many of their compounds, so one that has been made can seem unstable, most of all where that element is among its competing phases.", "In our tests r²SCAN made most magnetic metals' net moments too large, a few by over half. A weak moment can be several times too large, and even a large one may not be real."], "caution": "Some of these results are doubtful; see the notes after them.", "values": {"magnetic_order": "ferrimagnetic", "kind_of_order_is_decided_in_this_method": true, "net_moment_μB_per_formula_unit": 0.49, "magnetisation_T": 0.034, "site_moments_μB": {"V1": -0.48, "V2": -0.3, "Mo1": 0.18, "Mo2": 0.13, "Mo3": 0.19, "Fe": 2.17}, "spin_polarisation_at_fermi_level_percent": 12, "list_of_orders": [{"order": "parallel spins on Fe with V1 and V2 opposed", "energy_meV_per_magnetic_atom": 0}, {"order": "spins opposed in none of the Fe–Fe pairs at 4.29 Å, none at 6.06 Å and 2/3 at 7.43 Å", "energy_meV_per_magnetic_atom": 17.1}, {"order": "spins opposed in none of the Fe–Fe pairs at 4.29 Å, all at 6.06 Å and 2/3 at 7.43 Å", "energy_meV_per_magnetic_atom": 33}, {"order": "spins opposed in all of the Fe–Fe pairs at 4.29 Å, all at 6.06 Å and 1/3 at 7.43 Å", "energy_meV_per_magnetic_atom": 85}]}, "structure": {"cell": {"a": 4.288, "b": 6.067, "c": 12.891}, "sites": [["V", "4g", 0, 0.2512, 0], ["V", "8l", 0, 0.25, 0.3341], ["Mo", "2b", 0, 0.5, 0.5], ["Mo", "4i", 0, 0, 0.1672], ["Mo", "4j", 0.5, 0, 0.337], ["Fe", "2c", 0.5, 0.5, 0]], "relaxed_in": "r²SCAN", "starting_structure": "a calculated one from the Alexandria database"}, "ground_state": {"method": "r²SCAN", "program": "dft", "energy_above_hull_meV_per_atom": 25}, "notes_on_the_results": {"notes": ["By their coarse meshes of k-points, the list's energies can be several meV off.", "This is the lowest state found from 38 collinear starts. The list's distances and energies, per Fe, are from rougher runs with fewer k-points, on the structure relaxed from parallel spins. With the two compared states relaxed and with the full k-points, the best other state whose large spins aren't parallel lies 6.8 meV per Fe higher. The list leaves out the state without moments, which lies at +147."]}}